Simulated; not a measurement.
{"formula": "Zn5Te4S", "space_group": "Imm2", "property": "shifts of the vibrations at Γ with pressure", "method": {"name": "harmonic modes at Γ, from force constants by displacements in r²SCAN+rVV10, in cells with 2% less and more volume, with the shape and atoms relaxed", "program": "The DFT code, with our own scripts for the modes and their slopes", "known_error": "In our tests on 14 insulators without moments, half of 62 measured slopes, all under 10 cm⁻¹ per GPa, were met within 0.4, and nine in ten within 1.1."}, "notes": ["A Grüneisen parameter is −d ln ν/d ln V, and a slope is that times the frequency over the bulk modulus, both at zero pressure and 0 K.", "Under 50 cm⁻¹ neither a Grüneisen parameter nor a slope counts as a value, since a small error in the forces can change them much.", "In our tests, two codes' Grüneisen parameters differed by up to 0.15 for lines above 170 cm⁻¹, and mostly by up to 0.4 for those from 90 to 150, and none under 90 was compared. For a line near 90 cm⁻¹ that pressure softens fast, they were −5.9 and −4.4.", "Polar modes are taken at their transverse frequencies.", "The values leave out spin–orbit coupling.", "The remaining notes are on the crystal's structure and ground state.", "The gap in r²SCAN+rVV10 is typically 20 to 30% too narrow, by our tests.", "With spin–orbit coupling a gap in r²SCAN+rVV10 is usually too narrow, so it needn't be nearer the real one than the gap without."], "structure": {"cell": {"a": 4.204, "b": 21.059, "c": 5.909}, "sites": [["Zn", "2a", 0, 0, 0], ["Zn", "4d", 0, 0.2007, 0.0522], ["Zn", "4d", 0, 0.4113, 0.0535], ["Te", "4d", 0, 0.0953, 0.2894], ["Te", "4d", 0, 0.3048, 0.2916], ["S", "2b", 0, 0.5, 0.2928]], "relaxed_in": "r²SCAN+rVV10", "starting_structure": "a calculated one, made by putting other elements into a structure from the Materials Project or the Crystallography Open Database and relaxing it with the learned potential PET-OMat"}, "values": {"highest_mode_slope_cm-1_per_GPa": 7.4, "highest_mode_gruneisen_parameter": 1.37, "least_gruneisen_parameter_of_modes_from_50_cm-1": -1.6, "modes": [{"frequency_cm-1": 44, "symmetry": "A2", "allowed_in": "Raman", "gruneisen_parameter": null, "slope_cm-1_per_GPa": null, "kinetic_energy_and_motion": "Te 63%, Zn 37%"}, {"frequency_cm-1": 48, "symmetry": "B1", "allowed_in": "Raman and infrared", "gruneisen_parameter": null, "slope_cm-1_per_GPa": null, "kinetic_energy_and_motion": "Te 54%, Zn 43%"}, {"frequency_cm-1": 55, "symmetry": "A2", "allowed_in": "Raman", "gruneisen_parameter": -1.6, "slope_cm-1_per_GPa": -1.5, "kinetic_energy_and_motion": "Te 56%, Zn 44%"}, {"frequency_cm-1": 65, "symmetry": "B2", "allowed_in": "Raman and infrared", "gruneisen_parameter": 0.0, "slope_cm-1_per_GPa": 0.0, "kinetic_energy_and_motion": "Te 53%, Zn 47%"}, {"frequency_cm-1": 68, "symmetry": "A1", "allowed_in": "Raman and infrared", "gruneisen_parameter": 0.2, "slope_cm-1_per_GPa": 0.3, "kinetic_energy_and_motion": "Zn 49%, Te 47%"}, {"frequency_cm-1": 68, "symmetry": "B1", "allowed_in": "Raman and infrared", "gruneisen_parameter": 0.2, "slope_cm-1_per_GPa": 0.3, "kinetic_energy_and_motion": "Zn 78%"}, {"frequency_cm-1": 76, "symmetry": "A1", "allowed_in": "Raman and infrared", "gruneisen_parameter": -0.2, "slope_cm-1_per_GPa": -0.2, "kinetic_energy_and_motion": "Zn 53%, Te 46%"}, {"frequency_cm-1": 84, "symmetry": "B2", "allowed_in": "Raman and infrared", "gruneisen_parameter": 0.0, "slope_cm-1_per_GPa": 0.0, "kinetic_energy_and_motion": "Zn 50%, Te 48%"}, {"frequency_cm-1": 106, "symmetry": "A1", "allowed_in": "Raman and infrared", "gruneisen_parameter": 1.1, "slope_cm-1_per_GPa": 2.1, "kinetic_energy_and_motion": "Te 66%, Zn 32%"}, {"frequency_cm-1": 118, "symmetry": "B2", "allowed_in": "Raman and infrared", "gruneisen_parameter": 1.2, "slope_cm-1_per_GPa": 2.5, "kinetic_energy_and_motion": "Zn 54%, Te 37%"}, {"frequency_cm-1": 147, "symmetry": "B2", "allowed_in": "Raman and infrared", "gruneisen_parameter": 1.3, "slope_cm-1_per_GPa": 3.5, "kinetic_energy_and_motion": "Te 82%"}, {"frequency_cm-1": 162, "symmetry": "A1", "allowed_in": "Raman and infrared", "gruneisen_parameter": 1.6, "slope_cm-1_per_GPa": 4.7, "kinetic_energy_and_motion": "Te 61%, Zn 33%"}, {"frequency_cm-1": 169, "symmetry": "B2", "allowed_in": "Raman and infrared", "gruneisen_parameter": 1.2, "slope_cm-1_per_GPa": 3.6, "kinetic_energy_and_motion": "Zn 91%"}, {"frequency_cm-1": 175, "symmetry": "B2", "allowed_in": "Raman and infrared", "gruneisen_parameter": 1.74, "slope_cm-1_per_GPa": 5.4, "kinetic_energy_and_motion": "Zn 58%, Te 42%"}, {"frequency_cm-1": 176, "symmetry": "A1", "allowed_in": "Raman and infrared", "gruneisen_parameter": 1.27, "slope_cm-1_per_GPa": 4.0, "kinetic_energy_and_motion": "Zn 93%"}, {"frequency_cm-1": 180, "symmetry": "A1", "allowed_in": "Raman and infrared", "gruneisen_parameter": 1.7, "slope_cm-1_per_GPa": 5.5, "kinetic_energy_and_motion": "Zn 62%, Te 38%"}, {"frequency_cm-1": 181, "symmetry": "A2", "allowed_in": "Raman", "gruneisen_parameter": 1.86, "slope_cm-1_per_GPa": 6.0, "kinetic_energy_and_motion": "Zn 61%, Te 39%"}, {"frequency_cm-1": 182, "symmetry": "B1", "allowed_in": "Raman and infrared", "gruneisen_parameter": 1.86, "slope_cm-1_per_GPa": 6.0, "kinetic_energy_and_motion": "Zn 60%, Te 40%"}, {"frequency_cm-1": 183, "symmetry": "B2", "allowed_in": "Raman and infrared", "gruneisen_parameter": 1.7, "slope_cm-1_per_GPa": 5.5, "kinetic_energy_and_motion": "Zn 58%, Te 42%"}, {"frequency_cm-1": 187, "symmetry": "B1", "allowed_in": "Raman and infrared", "gruneisen_parameter": 1.47, "slope_cm-1_per_GPa": 4.9, "kinetic_energy_and_motion": "Zn 65%, Te 35%"}, {"frequency_cm-1": 187, "symmetry": "A2", "allowed_in": "Raman", "gruneisen_parameter": 1.68, "slope_cm-1_per_GPa": 5.6, "kinetic_energy_and_motion": "Zn 59%, Te 41%"}, {"frequency_cm-1": 195, "symmetry": "A1", "allowed_in": "Raman and infrared", "gruneisen_parameter": 1.86, "slope_cm-1_per_GPa": 6.5, "kinetic_energy_and_motion": "Zn 55%, Te 45%"}, {"frequency_cm-1": 197, "symmetry": "B2", "allowed_in": "Raman and infrared", "gruneisen_parameter": 1.6, "slope_cm-1_per_GPa": 5.6, "kinetic_energy_and_motion": "Zn 71%, Te 28%"}, {"frequency_cm-1": 197, "symmetry": "A1", "allowed_in": "Raman and infrared", "gruneisen_parameter": 1.34, "slope_cm-1_per_GPa": 4.7, "kinetic_energy_and_motion": "Zn 68%, Te 32%"}, {"frequency_cm-1": 230, "symmetry": "B1", "allowed_in": "Raman and infrared", "gruneisen_parameter": 2.98, "slope_cm-1_per_GPa": 12.2, "kinetic_energy_and_motion": "S 83%, Zn 17%; stretches Zn–S"}, {"frequency_cm-1": 279, "symmetry": "A1", "allowed_in": "Raman and infrared", "gruneisen_parameter": 1.57, "slope_cm-1_per_GPa": 7.8, "kinetic_energy_and_motion": "S 83%, Zn 16%; stretches Zn–S"}, {"frequency_cm-1": 301, "symmetry": "B2", "allowed_in": "Raman and infrared", "gruneisen_parameter": 1.37, "slope_cm-1_per_GPa": 7.4, "kinetic_energy_and_motion": "S 80%, Zn 19%; stretches Zn–S"}], "bulk_modulus_GPa": 56, "percent_change_of_axes_for_1_percent_of_volume": {"a": 0.34, "b": 0.32, "c": 0.35}}, "ground_state": {"method": "r²SCAN+rVV10", "program": "dft", "energy_above_hull_meV_per_atom": 30, "magnetic_order": "none"}, "notes_on_the_results": {"notes": ["A separate calculation of its harmonic spectrum, by frozen waves, found no imaginary mode at its own wavevectors."]}, "run_times": {"this_property": ["r²SCAN+rVV10 relaxation in a fixed cell, 8 runs (10 atoms, 200 k-points): from 10 s (1 step) to 26 s (4 steps) on 16 vCPUs (AMD EPYC), summing to 2.6 min.", "r²SCAN+rVV10 finite-difference Γ-point phonons with their ground state, 4 runs (10 atoms): from 97 s (96 k-points) to 5.2 min (336 k-points) on 16 vCPUs, summing to 15 min.", "Together these used 4.8 vCPU-hours."]}}